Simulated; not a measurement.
{"formula": "Ba2OBrF", "space_group": "P3m1", "property": "band gap", "method": {"name": "HSE06, without phonons or spin–orbit coupling, but for the values that name the coupling", "program": "dft", "known_error": "In our tests on crystals other than halides to which it gave 4 to 6 eV, HSE06 missed 14 measured band gaps by 0.4 eV on average, nearly always too narrow, and 28 edges of absorption by as much, either way."}, "structure": {"cell": {"a": 4.383, "c": 7.82}, "sites": [["Ba", "1a", 0, 0, 0], ["Ba", "1b", "1/3", "2/3", 0.4055], ["O", "1a", 0, 0, 0.3117], ["Br", "1c", "2/3", "1/3", 0.7131], ["F", "1b", "1/3", "2/3", 0.0585]], "relaxed_in": "r²SCAN+rVV10", "starting_structure": "a calculated one from the Alexandria database"}, "values": {"band_gap_eV": 4.58, "gap_type": "indirect", "valence_top_at": "M", "conduction_bottom_at": "Γ", "least_direct_gap_eV": 4.82, "least_direct_gap_at": "Γ", "band_gap_with_spin_orbit_eV": 4.56}, "ground_state": {"method": "r²SCAN+rVV10", "program": "dft", "energy_above_hull_meV_per_atom": 15, "band_gap_eV": 3.56, "magnetic_order": "none"}, "notes_on_the_results": {"notes": ["The gap with spin–orbit coupling is HSE06's, less the 0.02 eV that the coupling takes from the gap in r²SCAN on this structure.", "The remaining notes are on the crystal's structure and ground state.", "The crystal lies 15 meV per atom above another structure of this formula, one from OQMD in space group Cmme."]}, "run_times": {"this_property": ["HSE06 single point with band energies (5 atoms, 75 k-points, bands at 8 k-points): 14 s on 16 vCPUs (AMD EPYC).", "r²SCAN single point, 2 runs (5 atoms): 5 s (81 k-points) and 13 s (375 k-points) on 4 vCPUs (Intel Xeon).", "r²SCAN single point with band energies, 2 runs (5 atoms, 81 k-points): 8 s (bands at 43 k-points) and 11 s (bands at 69 k-points) on 4 vCPUs (Intel Xeon).", "r²SCAN+SOC single point with band energies (5 atoms, 81 k-points, with a search for the band edges over many further k-points): 9 s on 16 vCPUs (AMD EPYC).", "Together these used 8.6 vCPU-minutes.", "Of these, the runs added for a study of the band edges with spin–orbit coupling (methods run: r²SCAN, r²SCAN+SOC) used 4.9 vCPU-minutes.", "A calculation may also rest on runs that weren't added for it."]}}